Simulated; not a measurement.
{"film": "amorphous In–Ga oxide (In:Ga = 1:1)", "defect": "one added H", "method": "Plane-wave PAW DFT in VASP 6.6.1, with the potentials In_d, Ga_d_GW, Zn, O and H, at 450 eV, in a periodic amorphous cell of about 72 metal atoms, made self-consistent at the one k-point (¼, ¼, ¼). Each run begins with a rough one in PBEsol, which in a charged cell gives a BRMIX warning, as it starts from neutral atoms. Every run is a single point at a structure that r²SCAN relaxed in our DFT code, in a cell that a learned potential had quenched. A defect's structure is a minimum from a search about one site. It needn't be the lowest there, nor its charge the stable one. The cell has one defect for about 100 O, and a uniform background cancels any charge. Its O are matched to the perfect film's by the least movement, which also names any vacant site, and a distance from the defect is from the nearest of that site and its H. r²SCAN and LAK are meta-GGAs, and HSE06 is a screened hybrid. A quadrupole coupling, as NMR sees it, is C_Q = eQV_zz/h, where V_zz is the largest principal value in size of the electric field gradient at the nucleus, with the atoms at rest and no spin. η is that tensor's asymmetry, from 0 to 1, and near 1 the sign of C_Q means little. Q is 2.85783 for ²H, −25.58 for ¹⁷O, 772 for ¹¹⁵In, 107 for ⁷¹Ga and 122 for ⁶⁷Zn, in mb (Pyykkö, Mol. Phys. 116, 1328, 2018), the last good to 8%. The cores are frozen, so their polarisation is left out. The atoms described are any H, any hydroxyl's O, the nearest metal to any H on metal and, where electrons are trapped, the nearby metal or pair of metals whose spheres gain most s electrons in r²SCAN. Beside an H, those must also match the metals that hold the electrons in our DFT code. If that leaves no O or no metal, the most changed one is added, which is that within 4 Å whose 1s level the defect moves most, up or down. In, Ga and Zn count as bonded to O within 2.65, 2.35 and 2.5 Å, and to H within 2.45, 2.2 and 2.25, and H to O within 1.3.", "film's_making": "The film is modelled by 8 cubic, periodic and stoichiometric cells of 180 atoms, with no surface and no hydrogen of their own. A learned potential cooled each from a melt, at 10 K/ps from 1,900 to 700 K, at no pressure. r²SCAN relaxed the cells to zero pressure, though a cube keeps a shear stress of about 1 GPa, and aged them: it put a vacancy (neutral, and +2) or a proton at each O, or a hydride beside each metal atom, relaxed, undid that and relaxed again, and kept any form that was over 0.04 eV lower with no O–O or metal–metal bond. A wider search can still find lower ones. A sputtered or ALD film isn't made so, and its structure may differ.", "known_errors": "Against PySCF's r²SCAN with all electrons in 11 small molecules, the gradients at In, Ga and Zn were on average 10 to 12% too small with the usual potentials, and 2 to 4% with semicore ones, which free the next s and p shells. With either they were about 4% too small at O, and 3% too large at H. In four cells of amorphous InGaZnO₄, semicore potentials raised In's by 10%, Ga's by 9% and Zn's by 4%. No value here is corrected for that. In five defects' cells with the usual potentials, a cutoff of 600 eV or four k-points moved an element's in r²SCAN by under 1% on average. No larger cell was tried, and no second code has repeated a film.", "lab_check": "Against seven measured couplings of Zn, Ga and O in crystalline oxides and hydroxides, r²SCAN's median miss was 20%, which misses our bar of 15%, LAK's 20% and HSE06's 18%. r²SCAN's were 20 to 26% too small at three Ga, 43% at the one Zn, and up to 17% too large at three O. With semicore potentials, which we tried afterwards, its median miss was 18%. We found none at In or H, or in a film.", "series": "Quadrupole couplings: added H atoms in amorphous In–Ga oxide (In:Ga = 1:1)", "cell": {"name": "cell 6, site 109", "atoms_with_no_defect": "In36 Ga36 O108", "side_Å": 13.23, "film's_density_g/cm³": 6.02}, "charge": "+1", "hydrogen_is": "a hydroxyl", "atoms_within_4_Å_of_the_defect_or_described_below,_by_their_numbers_in_this_cell,_xyz_in_Å": "H 180: 0.00 0.00 0.00; O 89: -0.60 0.52 -0.57; O 158: 1.75 -1.33 -0.07; In 4: -2.02 1.37 0.82; In 18: 1.12 -1.19 -2.04; O 107: -0.27 -1.87 2.21; In 6: -2.25 -0.45 -1.94; O 145: 1.91 0.67 -2.48; O 92: -2.44 -2.14 -0.60; O 77: -2.57 -0.19 2.12; O 108: -0.65 -1.12 -3.09; In 25: -0.89 -3.18 0.63; In 12: 1.30 2.59 -1.79; O 131: 0.25 -3.20 -1.17; O 109: 1.21 3.22 0.32; O 174: -1.05 2.68 1.97; O 164: -3.46 0.62 -0.53; In 16: 3.40 -0.57 0.88; O 75: 3.06 1.31 1.71", "nuclei": [{"nucleus": "²H of atom 180", "is": "a hydroxyl's H", "neighbours_(and_how_many_O_each_metal_has)": "nearest O at 0.976 and 2.20 Å; its O has In at 2.16 Å (5 O), In at 2.36 Å (6 O)", "C_Q_MHz": {"r²SCAN": 0.271, "LAK": 0.271, "HSE06": 0.272}, "η": {"r²SCAN": 0.06, "LAK": 0.06, "HSE06": 0.06}}, {"nucleus": "¹⁷O of atom 89", "is": "a hydroxyl's O", "neighbours_(and_how_many_O_each_metal_has)": "In at 2.16 Å (5 O), In at 2.36 Å (6 O); H at 0.976 Å", "from_the_defect_Å": 0.98, "in_the_perfect_film": "In at 2.05 Å (4 O), In at 2.19 Å (5 O), In at 2.22 Å (6 O)", "moved_from_there_Å": 0.29, "in_the_perfect_film_in_r²SCAN": {"C_Q_MHz": -3.9, "η": 0.62}, "C_Q_MHz": {"r²SCAN": -6.29, "LAK": -6.5, "HSE06": -6.32}, "η": {"r²SCAN": 0.62, "LAK": 0.54, "HSE06": 0.65}}, {"nucleus": "¹¹⁵In of atom 18", "is": "the most changed metal within 4 Å", "neighbours": "O at 2.05, 2.06, 2.08, 2.21 and 2.35 Å; nearest metal In at 3.01 Å", "from_the_defect_Å": 2.61, "in_the_perfect_film": "O at 2.07, 2.08, 2.08, 2.19 and 2.32 Å; nearest metal In at 3.14 Å", "moved_from_there_Å": 0.5, "in_the_perfect_film_in_r²SCAN": {"C_Q_MHz": 278, "η": 0.83}, "C_Q_MHz": {"r²SCAN": 307, "LAK": 304, "HSE06": 320}, "η": {"r²SCAN": 0.6, "LAK": 0.6, "HSE06": 0.61}}], "other_atoms_within_4_Å": {"columns": "the atom (and its neighbours), its distance from the defect in Å, C_Q in MHz in the perfect film in r²SCAN, the same here in r²SCAN, LAK and HSE06, and η here in r²SCAN", "rows": ["O 158 (In3) 2.20 3.19 -2.96 -2.64 -3.19 0.91", "In 4 (5 O, was 4 O) 2.58 329 -331 -329 -351 0.16", "O 107 (In2Ga) 2.91 4.26 4.24 3.88 4.43 0.44", "In 6 (6 O) 3.00 95 228 229 237 0.29", "O 145 (In2Ga) 3.20 5.20 5.46 4.98 5.78 0.09", "O 92 (In3Ga) 3.30 -1.57 -1.47 -1.38 -1.54 0.73", "O 77 (In3Ga) 3.34 -2.09 2.51 2.33 2.63 0.97", "O 108 (In3) 3.35 5.08 5.42 4.97 5.71 0.19", "In 25 (6 O) 3.36 -154 143 -140 151 1.00", "In 12 (6 O) 3.41 236 240 236 251 0.40", "O 131 (In3Ga) 3.41 2.66 2.58 2.43 2.71 0.28", "O 109 (InGa2) 3.45 6.69 6.78 6.42 6.95 0.33", "O 174 (In2Ga) 3.49 5.96 5.58 5.13 5.83 0.40", "O 164 (In2Ga) 3.55 -3.09 -2.59 -2.44 -2.73 0.92", "In 16 (5 O) 3.56 218 190 187 199 0.80", "O 75 (InGa2) 3.74 4.97 5.08 4.72 5.25 0.20"]}, "run_times": ["r²SCAN ground state, with core levels and field gradients, in VASP, 2 runs (180 to 181 atoms): 537 to 664 s each on 16 vCPUs (AMD EPYC).", "LAK ground state, with core levels and field gradients, in VASP (181 atoms): 647 s on 16 vCPUs (AMD EPYC).", "HSE06 ground state, with core levels and field gradients, in VASP (181 atoms): 3,141 s on 16 vCPUs (AMD EPYC)."]}